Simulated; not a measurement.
{"formula": "C14H13IN2O5", "space_group": "Cc", "property": "orbital make-up of the electronic states", "method": {"name": "r²SCAN+rVV10, with Löwdin's projections of the states", "program": "our DFT code", "known_error": "In our tests on 61 crystals, our DFT code and VASP agreed within 0.05 eV on a centre and 1 point on a share nine times in ten, but another choice of orbitals often changes a share by 10 to 60% of itself, and typically moves a centre by 0.1 eV, or by 0.3 for an early metal's d and 0.7 for a metal's p."}, "notes": ["Our DFT code projects the states on free atoms' orbitals, made orthogonal by Löwdin's method, and our own script averages over energy, so counts and shares are approximate.", "A shell's centre is the mean energy of the middle 80% of its filled states, over all its element's atoms, and its marks are the means around their 10% and 90% points. Its count includes its share of the bonds, so a formally empty shell has one too.", "Energies are from the valence-band top, and states are counted down to −12 eV. A shell may have gaps between its marks, so its centre is a mean and needn't be a level. Weight in a distant band can pull a mark far out, and the centre too.", "The shares of the highest filled and the lowest empty state are means over any states that are degenerate with them. Those within 0.3 eV can differ, since a flatter band nearby can outweigh that state.", "The rest of the states lies in shells that aren't named, such as most elements' outer s, or in no orbital, as between the atoms.", "These states are calculated without spin–orbit coupling, which would split I 5p.", "The remaining notes are on the crystal's structure and ground state.", "In a crystal of molecules, the gap in r²SCAN+rVV10 was typically 35 to 45% narrower than by G₀W₀ in our tests."], "caution": "Some of these results are doubtful; see the notes after them.", "values": {"filled_shells": {"C 2p": {"electrons_per_atom": 2.6, "centre_eV": -5.23, "lower_mark_eV": -9.3, "upper_mark_eV": -1.3}, "H 1s": {"electrons_per_atom": 0.7, "centre_eV": -5.45, "lower_mark_eV": -9.6, "upper_mark_eV": -2.8}, "O 2p": {"electrons_per_atom": 4.3, "centre_eV": -4.15, "lower_mark_eV": -7.8, "upper_mark_eV": -1.3}, "N 2p": {"electrons_per_atom": 3.1, "centre_eV": -5.07, "lower_mark_eV": -10.6, "upper_mark_eV": -1.3}, "I 5p": {"electrons_per_atom": 4.8, "centre_eV": -1.75, "lower_mark_eV": -5.1, "upper_mark_eV": -0.4}}, "shares_within_0.3_eV_of_the_valence_band_top_percent": {"C 2p": 54, "O 2p": 21, "I 5p": 17, "N 2p": 4, "H 1s": 2, "the rest": 1}, "shares_within_0.3_eV_of_the_conduction_band_bottom_percent": {"C 2p": 48, "O 2p": 24, "N 2p": 22, "H 1s": 1, "I 5p": 1, "the rest": 4}, "shares_of_the_highest_filled_state_percent": {"I 5p": 61, "N 2p": 17, "C 2p": 17, "O 2p": 4, "the rest": 1}, "shares_of_the_lowest_empty_state_percent": {"C 2p": 44, "N 2p": 26, "O 2p": 24, "H 1s": 1, "I 5p": 1, "the rest": 4}}, "structure": {"cell": {"a": 22.626, "b": 9.574, "c": 6.869, "beta": 107.86}, "sites": [["C", "4a", 0, 0.0538, 0], ["C", "4a", 0.0191, 0.174, 0.5138], ["C", "4a", 0.1332, 0.1444, 0.5563], ["C", "4a", 0.1424, 0.2233, 0.3981], ["C", "4a", 0.1674, 0.3604, 0.0767], ["C", "4a", 0.1817, 0.098, 0.7212], ["C", "4a", 0.2032, 0.2508, 0.402], ["C", "4a", 0.242, 0.1306, 0.7249], ["C", "4a", 0.253, 0.2048, 0.5663], ["C", "4a", 0.3131, 0.4424, 0.0226], ["C", "4a", 0.392, 0.1489, 0.3706], ["C", "4a", 0.4063, 0.3807, 0.964], ["C", "4a", 0.4707, 0.4214, 0.9874], ["C", "4a", 0.4771, 0.3004, 0.4836], ["H", "4a", 0.1028, 0.253, 0.2704], ["H", "4a", 0.1398, 0.4412, 0.1203], ["H", "4a", 0.1376, 0.2719, 0.0096], ["H", "4a", 0.1724, 0.038, 0.8419], ["H", "4a", 0.1884, 0.4025, -0.0338], ["H", "4a", 0.2811, 0.0981, 0.8529], ["H", "4a", 0.3001, 0.2276, 0.5692], ["H", "4a", 0.287, 0.4046, 0.8713], ["H", "4a", 0.2927, 0.4623, 0.5584], ["H", "4a", 0.3143, 0.3625, 0.1363], ["H", "4a", 0.3427, 0.1596, 0.2915], ["H", "4a", 0.4, 0.1076, 0.5245], ["H", "4a", 0.4139, 0.0818, 0.2846], ["O", "4a", 0.0109, 0.298, 0.0535], ["O", "4a", 0.2179, 0.3176, 0.249], ["O", "4a", 0.3752, 0.4794, 0.0293], ["O", "4a", 0.3842, 0.2683, 0.8975], ["O", "4a", 0.417, 0.2883, 0.3826], ["N", "4a", 0.0607, 0.0398, 0.0279], ["N", "4a", 0.0715, 0.0984, 0.5373], ["I", "4a", 0.0198, 0.3879, 0.548]], "relaxed_in": "r²SCAN+rVV10", "starting_structure": "a measured one from the Crystallography Open Database"}, "ground_state": {"method": "r²SCAN+rVV10", "program": "our DFT code", "energy_above_hull_meV_per_atom": 311, "magnetic_order": "none"}, "notes_on_the_results": {"notes": ["What a shell has below the lowest energy that is counted, as in the 2s bands of N, O and F, is left out, so its count can be short. That limit may run through a band here, so the marks and centres of N 2p may depend on it.", "The remaining notes are on the crystal's structure and ground state.", "Its volume ends 8% smaller than in the measured structure from which it began. The calculation leaves out thermal and zero-point expansion."]}, "run_times": {"this_property": ["Our DFT code, r²SCAN+rVV10 single point with density of states (70 atoms, 36 k-points, 441-point k-mesh for the density of states): 5.6 min on 16 vCPUs (Intel Xeon)."]}}